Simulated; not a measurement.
{"formula": "MoFeIr6", "space_group": "P4/mmm", "property": "orbital make-up of the electronic states", "method": {"name": "r²SCAN, with Löwdin's projections of the states", "program": "our DFT code", "known_error": "In our tests on 61 crystals, our DFT code and VASP agreed within 0.05 eV on a centre and 1 point on a share nine times in ten, but another choice of orbitals often changes a share by 10 to 60% of itself, and typically moves a centre by 0.1 eV, or by 0.3 for an early metal's d and 0.7 for a metal's p."}, "notes": ["Our DFT code projects the states on free atoms' orbitals, made orthogonal by Löwdin's method, and our own script averages over energy, so counts and shares are approximate.", "A shell's centre is the mean energy of the middle 80% of its filled states, over all its element's atoms, and its marks are the means around their 10% and 90% points. Its count includes its share of the bonds, so a formally empty shell has one too.", "Energies are from the Fermi level, and states are counted down to −12 eV, or −17 for Mo 4d. A shell may have gaps between its marks, so its centre is a mean and needn't be a level. Weight in a distant band can pull a mark far out, and the centre too.", "Densities of states are of both spins, and are converged to about 5%, except beside narrow peaks and in dips. Those at the Fermi level are averaged over about 0.1 eV, so beside a steep edge they take in its tail.", "The rest of the states lies in shells that aren't named, such as most elements' outer s, or in no orbital, as between the atoms. Most metals' empty p shells aren't projected on, so their neighbours' counts and shares take in part of that weight.", "These states are calculated without spin–orbit coupling, which would split Ir 5d.", "The remaining notes are on the crystal's structure and ground state.", "r²SCAN can give a metal moments that are too large, or that the real one lacks, and can choose the wrong order."], "structure": {"cell": {"a": 3.838, "c": 7.681}, "sites": [["Mo", "1a", 0, 0, 0], ["Fe", "1b", 0, 0, 0.5], ["Ir", "1c", 0.5, 0.5, 0], ["Ir", "1d", 0.5, 0.5, 0.5], ["Ir", "4i", 0, 0.5, 0.2479]], "relaxed_in": "r²SCAN", "starting_structure": "a calculated one from the Alexandria database"}, "values": {"filled_shells": {"Mo 4d": {"electrons_per_atom": 5.1, "centre_eV": -3.78, "lower_mark_eV": -6.8, "upper_mark_eV": -1.0}, "Fe 3d": {"electrons_per_atom": 6.4, "centre_eV": -3.7, "lower_mark_eV": -5.9, "upper_mark_eV": -1.1}, "Ir 5d": {"electrons_per_atom": 7.9, "centre_eV": -3.6, "lower_mark_eV": -6.4, "upper_mark_eV": -0.9}}, "states_at_the_fermi_level_per_eV_per_atom": 0.58, "mean_states_per_eV_per_atom_in_ranges_from_the_fermi_level": {"−1.5 to 0 eV": 0.97, "−0.3 to 0 eV": 0.79, "0 to 0.3 eV": 0.49, "0 to 1.5 eV": 0.85}, "shares_at_the_fermi_level_percent": {"Ir 5d": 71, "Mo 4d": 10, "Fe 3d": 9, "the rest": 10}, "states_at_the_fermi_level_per_eV_per_atom_of_its_element": {"Mo 4d": 0.48, "Fe 3d": 0.42, "Ir 5d": 0.55}}, "ground_state": {"method": "r²SCAN", "program": "our DFT code", "energy_above_hull_meV_per_atom": 0, "magnetic_order": "antiferromagnetic"}, "notes_on_the_results": {"notes": ["Within 1.5 eV of the Fermi level the density of states, per eV and atom and averaged over about 0.1 eV, is highest (1.46) at +1.35 eV. Within 1.5 eV of the Fermi level it is lowest (0.42) at +0.25 eV."]}, "run_times": {"this_property": ["Our DFT code, r²SCAN single point with density of states (16 atoms, 225 k-points, 1,377-point k-mesh for the density of states, spin-polarised): 1.9 min on 16 vCPUs (AMD EPYC)."]}}